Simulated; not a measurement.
{"formula": "Rb2NpSi3O9", "space_group": "P6_3/m", "property": "orbital make-up of the electronic states", "method": {"name": "r²SCAN+U (U = 1 eV on Np), with Löwdin's projections of the states", "program": "dft", "known_error": "We haven't tested it with a U on an f shell, and without a U another choice of orbitals often changes a share by 10 to 60% of itself, and typically moves a centre by 0.1 eV, or by 0.3 for an early metal's d and 0.7 for a metal's p."}, "notes": ["The DFT code projects the states on free atoms' orbitals, made orthogonal by Löwdin's method, and our own script averages over energy, so counts and shares are approximate.", "A shell's centre is the mean energy of the middle 80% of its filled states, over all its element's atoms, and its marks are the means around their 10% and 90% points. Its count includes its share of the bonds, so a formally empty shell has one too.", "What a shell has below the lowest energy that is counted, as in the 2s bands of N, O and F, is left out, so its count can be short.", "Energies are from the valence-band top, and states are counted down to −12 eV, or −17 for Rb 4p. A shell may have gaps between its marks, so its centre is a mean and needn't be a level. Weight in a distant band can pull a mark far out, and the centre too.", "The U lowers the filled states of the shell that it acts on and raises the empty ones, so these figures depend on its size.", "In reality the 5f states of Np are much changed by spin–orbit coupling and by correlation, which are left out, so their figures are only a rough guide.", "The shares of the highest filled and the lowest empty state are means over any states that are degenerate with them. Those within 0.3 eV can differ, since a flatter band nearby can outweigh that state.", "The rest of the states lies in shells that aren't named, such as most elements' outer s, or in no orbital, as between the atoms. Most metals' empty p shells aren't projected on, so their neighbours' counts and shares take in part of that weight.", "The d shell of Np is wide enough to take in part of the neighbours' states, so its weight in the filled states can be too high.", "These states are calculated without spin–orbit coupling, which would split Rb 4p.", "The remaining notes are on the crystal's structure and ground state.", "The ground state's moments on neptunium are the spins alone, without the orbital moments that spin–orbit coupling brings. The real moments on neptunium, and their order, may be quite different, or they may vanish.", "With spin–orbit coupling a gap in r²SCAN+U is usually too narrow, so it needn't be nearer the real one than the gap without.", "r²SCAN+U can choose the wrong magnetic order, or give one to a crystal that really has none."], "caution": "The crystal's structure or ground state is in some doubt; see the notes after the results.", "values": {"filled_shells": {"Rb 4p": {"electrons_per_atom": 6.0, "centre_eV": -10.06, "lower_mark_eV": -10.3, "upper_mark_eV": -9.9}, "Np 6d": {"electrons_per_atom": 1.4, "centre_eV": -4.09, "lower_mark_eV": -6.3, "upper_mark_eV": -2.5}, "Np 5f": {"electrons_per_atom": 3.7, "centre_eV": -0.67, "lower_mark_eV": -3.3, "upper_mark_eV": 0.0}, "Si 3p": {"electrons_per_atom": 0.9, "centre_eV": -5.32, "lower_mark_eV": -7.9, "upper_mark_eV": -2.9}, "O 2p": {"electrons_per_atom": 5.1, "centre_eV": -3.52, "lower_mark_eV": -6.8, "upper_mark_eV": -1.8}}, "shares_within_0.3_eV_of_the_valence_band_top_percent": {"Np 5f": 82, "O 2p": 16, "Si 3p": 1, "the rest": 1}, "shares_within_0.3_eV_of_the_conduction_band_bottom_percent": {"Np 5f": 91, "O 2p": 6, "Si 3p": 1, "the rest": 3}, "shares_of_the_highest_filled_state_percent": {"Np 5f": 81, "O 2p": 17, "Si 3p": 1, "the rest": 1}, "shares_of_the_lowest_empty_state_percent": {"Np 5f": 90, "O 2p": 5, "Si 3p": 1, "the rest": 4}}, "structure": {"cell": {"a": 7.226, "c": 10.529}, "sites": [["Rb", "4f", "1/3", "2/3", 0.0573], ["Np", "2b", 0, 0, 0], ["Si", "6h", 0.3966, 0.1328, 0.25], ["O", "6h", 0.4921, 0.3931, 0.25], ["O", "12i", 0.0293, 0.7603, 0.6207]], "relaxed_in": "r²SCAN+U (U = 1 eV on Np)", "starting_structure": "a guess, made by putting other elements into another crystal's structure, and relaxing or resizing it with learned potentials"}, "ground_state": {"method": "r²SCAN+U", "program": "dft", "energy_above_hull_meV_per_atom": 0, "magnetic_order": "antiferromagnetic", "kind_of_order_is_decided_in_this_method": false}, "notes_on_the_results": {"notes": ["The highest energy at which Rb 4p holds most of the states is −9.92 eV, and the next band begins 1.10 eV above that.", "The remaining notes are on the crystal's structure and ground state.", "The magnetic order is undecided, since the lowest states are too close to rank with confidence.", "The gap depends on the order: in r²SCAN+U and on the same k-points, another state, with a net moment of 3.0 μB per formula unit, has a gap that is 0.22 eV narrower.", "The electrons with a U may settle in several states, and this is the lowest that a search found in this cell."]}, "run_times": {"this_property": ["r²SCAN+U single point with density of states (30 atoms, 48 k-points, 486-point k-mesh for the density of states, spin-polarised): 2.4 min on 16 vCPUs (Intel Xeon)."]}}